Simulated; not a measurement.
{"material": "amorphous SiO₂/largely crystalline HfO₂ with an oxide layer of 75% Ga and 25% Eu", "family": "dipole layers between amorphous silica and largely crystalline hafnia", "design": {"dopant": "Eu", "codopant": "Ga", "share": 75}, "added_cations_1e14_per_cm2": {"Eu": 1.81, "Ga": 5.44}, "method": "Learned potentials made this structure. NEP89 quenched the two films, and PET-MAD relaxed them, and then, with every mass set to 25 u, melted the middle of the stack at 5000 K, held it at 3200 K for 4.5 ps, cooled it to 1400 K in 9 ps and then to 100 K, and relaxed it. r²SCAN in VASP at 420 eV (PAW, Γ point, dipole correction) then relaxed it for up to 12 steps, towards 0.12 eV/Å. Atoms tagged 0 stayed where the potentials put them, and those tagged 2 moved as one body. A threshold shift is the vacuum step of a blank, which is the same stack with a layer of HfO₂, less this stack's. The learned potential is poor for open 4f shells, so it melted Y in place of Eu, and only the DFT relaxation tells the two apart. There Eu is trivalent, with its 4f electrons held in the core, so their levels are left out of the gap. Our DFT code has no PAW file of Eu, Gd or Yb with 4f in the core, so VASP calculated these cells. The undoped ones are our DFT code's.", "check_against_measurements": "This method missed its check: for six elements, differences between mean shifts were 0.32 V off, where 0.25 was allowed and predicting no change gives 0.44. That supports a large change's direction, and not its size. The other quantities are unchecked. No measured shift was compared for Eu. No measured shift was compared for Ga.", "limits": "There is no silicon channel, gate metal or fixed charge, and the layer was put at the interface by hand. The potentials have no explicit long-range electrostatics. PET-MAD's energies favour large dipoles more than r²SCAN's do, so it probably exaggerates differences between layers. The slab's free faces can set its gap. The melt's height is fixed by an assumed volume for each oxide, which the added thickness mostly repeats.", "note": "This is one small glass. Its step scatters from glass to glass by 0.6 to 1.2 V, depending on the layer, so only the mean of many is a prediction. A state's shares are of its weight inside VASP's PAW spheres, and another division would give other shares.", "zero_of_the_shifts": "The blank only adds HfO₂ to HfO₂, which should shift nothing, yet its vacuum step lies 0.26 ± 0.05 V from that of the stack with no layer, for an unknown cause. So the zero of these shifts is unsure by about that much, and those from the blank were mostly more negative than the measured ones. This layer's mean shift is negative from the blank and positive from the stack with no layer, so the calculation doesn't show which way it moves a threshold.", "threshold_shift_of_all_cells_V": {"mean": -0.096, "standard_error": 0.076, "cells": 128, "mean_from_the_stack_with_no_layer": 0.169}, "r2SCAN": {"vacuum_step_hafnia_less_silica_eV": -1.808, "slab_gap_eV": 3.674, "highest_filled_state_shares": {"Si": 0.0, "O": 0.82, "Hf": 0.01, "Ga": 0.03, "Eu": 0.14}, "lowest_empty_state_shares": {"Si": 0.0, "O": 0.14, "Hf": 0.86, "Ga": 0.0, "Eu": 0.0}, "threshold_shift_V": 0.182, "largest_force_left_eV_per_angstrom": 0.112, "dopants": {"Eu": {"effective_coordination_number": 4.31, "oxygen_bond_angstrom": 2.254, "share_of_its_oxygens_on_Si": 0.3, "share_of_its_oxygens_on_Hf": 0.8}, "Ga": {"effective_coordination_number": 3.79, "oxygen_bond_angstrom": 1.834, "share_of_its_oxygens_on_Si": 0.35, "share_of_its_oxygens_on_Hf": 0.65}}, "Si_O_Si_bridges": 42, "oxygens_on_one_Si": 12, "O_O_bonds": 0}, "structure_from_the_learned_potentials": {"cell_angstrom": [10.5, 10.5, 29.0], "elements": "Si Si O O Si O O Si O Si Si Si O O O O Si Si O O O O Si O O O O O Si O Si O O O O O Si O Si O Si O O O O O O O O O Si O Si Si Si Si O Si O O O O O Si Si O O O O O O Si O O O O O O Hf O O O O O Hf O O Hf O Hf O O Hf O O O Hf Hf O Hf Hf O O Hf O O O O Hf Hf O Hf Hf Hf O O O O Hf O O O O O O O Hf O Hf Hf O O Hf O O O O Hf Hf Hf O Hf O O O O O O Ga O Ga Ga O Eu O Ga O Eu O O Ga O Ga O", "tags": "10011110111001011101001010100101101010011100011111101000111000010011101011221221211222222111112112122221121222212121111222111111212221212121112211111111111111111111", "positions_angstrom": [[5.722, 4.539, 14.179], [10.06, 7.42, 6.414], [2.42, 7.739, 7.552], [3.448, 8.094, 9.919], [4.644, 2.658, 15.995], [0.764, 3.448, 9.596], [6.529, 3.612, 10.417], [6.4, 3.985, 6.96], [5.826, 10.186, 10.884], [3.044, 1.668, 11.929], [9.063, 1.121, 11.914], [7.18, 6.887, 6.107], [9.618, 8.591, 7.466], [3.039, 0.722, 13.204], [2.889, 2.609, 8.476], [0.616, 9.503, 9.74], [10.332, 3.748, 10.88], [7.552, 4.652, 9.73], [6.654, 5.325, 6.018], [0.507, 4.945, 11.71], [2.307, 5.9, 5.756], [6.117, 7.909, 5.377], [5.15, 3.55, 11.21], [0.992, 3.598, 6.95], [4.079, 4.313, 10.173], [8.722, 7.001, 5.548], [9.397, 7.907, 10.922], [6.251, 1.048, 8.524], [8.091, 9.01, 7.83], [7.165, 5.142, 14.666], [3.432, 8.661, 8.402], [2.238, 0.931, 10.683], [5.767, 3.079, 14.918], [0.709, 1.144, 8.398], [8.996, 4.311, 10.238], [4.889, 4.062, 7.53], [8.056, 7.111, 11.374], [2.571, 5.163, 8.231], [4.986, 8.916, 6.002], [3.157, 6.34, 11.93], [1.623, 0.201, 9.368], [1.489, 8.391, 11.841], [0.806, 8.001, 5.51], [0.138, 6.085, 7.174], [6.625, 2.439, 6.379], [6.869, 8.105, 12.143], [8.024, 1.147, 10.635], [8.407, 6.292, 12.692], [3.286, 3.229, 15.393], [7.346, 6.225, 10.195], [3.012, 7.869, 11.482], [2.778, 10.134, 8.395], [0.101, 8.98, 11.173], [1.266, 2.675, 8.285], [3.678, 4.028, 8.596], [6.469, 0.862, 6.899], [5.425, 4.336, 12.594], [5.674, 9.293, 12.227], [4.593, 5.548, 14.681], [7.447, 4.266, 8.159], [7.717, 10.283, 6.843], [4.834, 8.659, 7.608], [3.55, 8.438, 5.315], [6.92, 0.286, 9.839], [1.484, 5.181, 7.005], [7.299, 7.582, 7.593], [4.581, 2.058, 11.41], [7.744, 9.476, 9.318], [2.459, 3.128, 12.335], [5.354, 0.035, 5.974], [4.176, 8.671, 12.317], [2.321, 7.546, 5.937], [6.299, 7.62, 15.913], [7.674, 2.897, 17.978], [3.64, 4.359, 23.634], [6.086, 7.853, 23.681], [0.231, 9.99, 18.897], [6.405, 6.101, 21.869], [7.522, 0.854, 22.149], [5.897, 9.979, 13.684], [3.684, 6.098, 21.673], [10.21, 4.353, 19.924], [2.585, 7.916, 20.044], [8.939, 9.601, 21.672], [7.523, 4.352, 22.155], [8.893, 7.854, 23.63], [3.639, 0.854, 23.624], [2.274, 7.85, 22.151], [6.08, 0.849, 23.674], [1.036, 4.344, 18.406], [2.787, 9.61, 18.097], [5.069, 1.132, 19.456], [8.975, 9.355, 19.517], [8.489, 9.044, 14.609], [8.887, 0.856, 23.626], [7.463, 0.714, 16.157], [1.309, 8.039, 18.319], [10.187, 6.101, 23.258], [10.26, 7.655, 19.604], [2.274, 4.353, 22.155], [4.939, 9.599, 23.253], [6.404, 2.604, 21.867], [1.159, 9.602, 21.871], [6.429, 7.712, 18.027], [2.473, 4.361, 20.016], [6.084, 4.348, 23.685], [5.186, 3.079, 17.525], [8.933, 2.607, 21.673], [4.936, 6.1, 23.261], [2.27, 0.853, 22.154], [3.684, 2.609, 21.675], [8.997, 6.021, 19.524], [7.525, 7.851, 22.155], [3.838, 2.742, 19.532], [1.155, 6.101, 21.864], [1.648, 0.873, 16.155], [7.461, 5.778, 17.962], [7.69, 7.743, 19.959], [8.945, 2.655, 19.582], [8.891, 4.359, 23.631], [3.687, 9.599, 21.669], [1.154, 2.602, 21.864], [2.569, 0.955, 19.996], [5.071, 7.82, 19.666], [2.483, 2.756, 17.975], [7.698, 4.334, 20.072], [1.519, 0.818, 18.217], [8.328, 8.722, 17.676], [10.186, 9.601, 23.26], [3.758, 6.2, 19.48], [0.836, 7.849, 23.681], [0.83, 0.853, 23.682], [4.936, 2.602, 23.26], [4.797, 6.382, 17.662], [0.834, 4.349, 23.681], [5.782, 9.659, 18.131], [3.643, 7.852, 23.623], [4.164, 9.667, 19.561], [10.185, 2.602, 23.258], [7.562, 7.192, 14.275], [9.071, 6.74, 15.475], [6.358, 1.076, 17.675], [6.41, 9.6, 21.861], [8.933, 6.104, 21.672], [3.37, 8.194, 15.54], [0.589, 8.559, 16.584], [4.99, 4.466, 19.654], [0.048, 2.239, 18.532], [9.382, 8.479, 16.139], [9.956, 10.243, 11.965], [4.512, 6.902, 15.856], [6.448, 4.301, 18.543], [0.416, 3.831, 16.312], [8.853, 4.781, 16.234], [4.717, 1.046, 16.279], [2.279, 4.827, 11.849], [2.136, 6.137, 18.176], [3.375, 10.182, 15.022], [10.049, 2.389, 11.711], [8.254, 1.27, 13.282], [1.697, 2.665, 15.914], [8.049, 0.758, 19.77], [7.5, 0.129, 14.446], [10.051, 5.674, 17.831]]}, "structure_after_r2SCAN": {"cell_angstrom": [10.5, 10.5, 29.0], "elements": "Si Si O O Si O O Si O Si Si Si O O O O Si Si O O O O Si O O O O O Si O Si O O O O O Si O Si O Si O O O O O O O O O Si O Si Si Si Si O Si O O O O O Si Si O O O O O O Si O O O O O O Hf O O O O O Hf O O Hf O Hf O O Hf O O O Hf Hf O Hf Hf O O Hf O O O O Hf Hf O Hf Hf Hf O O O O Hf O O O O O O O Hf O Hf Hf O O Hf O O O O Hf Hf Hf O Hf O O O O O O Ga O Ga Ga O Eu O Ga O Eu O O Ga O Ga O", "tags": "10011110111001011101001010100101101010011100011111101000111000010011101011221221211222222111112112122221121222212121111222111111212221212121112211111111111111111111", "positions_angstrom": [[5.557, 4.284, 14.119], [10.06, 7.42, 6.414], [2.42, 7.739, 7.552], [3.426, 8.066, 9.906], [4.568, 2.312, 15.855], [0.739, 3.452, 9.592], [6.48, 3.518, 10.358], [6.4, 3.985, 6.96], [5.716, 10.054, 10.776], [3.007, 1.557, 11.878], [9.027, 1.041, 11.947], [7.18, 6.887, 6.107], [9.618, 8.591, 7.466], [2.999, 0.578, 13.122], [2.889, 2.609, 8.476], [0.561, 9.445, 9.689], [10.295, 3.679, 10.886], [7.513, 4.586, 9.733], [6.654, 5.325, 6.018], [0.464, 4.832, 11.782], [2.307, 5.9, 5.756], [6.117, 7.909, 5.377], [5.097, 3.415, 11.135], [0.992, 3.598, 6.95], [4.046, 4.268, 10.172], [8.722, 7.001, 5.548], [9.337, 7.816, 10.893], [6.251, 1.048, 8.524], [8.091, 9.01, 7.83], [6.954, 4.986, 14.55], [3.432, 8.661, 8.402], [2.148, 0.868, 10.662], [5.717, 2.811, 14.826], [0.709, 1.144, 8.398], [8.94, 4.241, 10.287], [4.889, 4.062, 7.53], [7.978, 7.032, 11.322], [2.571, 5.163, 8.231], [4.986, 8.916, 6.002], [3.099, 6.268, 11.874], [1.574, 0.149, 9.338], [1.426, 8.316, 11.787], [0.806, 8.001, 5.51], [0.138, 6.085, 7.174], [6.625, 2.439, 6.379], [6.781, 8.007, 12.066], [7.883, 1.073, 10.768], [8.285, 6.15, 12.611], [3.215, 2.792, 15.182], [7.268, 6.159, 10.138], [2.954, 7.8, 11.447], [2.778, 10.134, 8.395], [0.038, 8.9, 11.116], [1.266, 2.675, 8.285], [3.678, 4.028, 8.596], [6.469, 0.862, 6.899], [5.326, 4.164, 12.532], [5.601, 9.204, 12.15], [4.333, 5.152, 14.661], [7.447, 4.266, 8.159], [7.717, 10.283, 6.843], [4.834, 8.659, 7.608], [3.55, 8.438, 5.315], [6.859, 0.24, 9.842], [1.484, 5.181, 7.005], [7.299, 7.582, 7.593], [4.53, 1.92, 11.298], [7.762, 9.486, 9.317], [2.455, 3.026, 12.293], [5.354, 0.035, 5.974], [4.11, 8.578, 12.318], [2.321, 7.546, 5.937], [6.056, 7.401, 15.749], [7.557, 2.723, 17.772], [3.433, 4.104, 23.414], [5.878, 7.599, 23.462], [0.038, 9.73, 18.715], [6.198, 5.847, 21.65], [7.315, 0.599, 21.93], [5.865, 9.931, 13.566], [3.477, 5.844, 21.454], [10.005, 4.106, 19.72], [2.391, 7.666, 19.845], [8.732, 9.346, 21.453], [7.316, 4.098, 21.936], [8.686, 7.599, 23.411], [3.432, 0.6, 23.405], [2.066, 7.596, 21.932], [5.873, 0.594, 23.455], [0.857, 4.094, 18.216], [2.612, 9.369, 17.903], [4.858, 0.866, 19.305], [8.79, 9.088, 19.311], [8.344, 8.828, 14.488], [8.68, 0.601, 23.406], [7.389, 0.468, 16.133], [1.137, 7.782, 18.148], [9.98, 5.846, 23.039], [10.058, 7.398, 19.389], [2.067, 4.098, 21.936], [4.731, 9.344, 23.033], [6.197, 2.349, 21.648], [0.952, 9.347, 21.652], [6.232, 7.459, 17.853], [2.272, 4.087, 19.817], [5.877, 4.094, 23.465], [5.043, 2.787, 17.394], [8.725, 2.352, 21.454], [4.729, 5.845, 23.041], [2.063, 0.599, 21.934], [3.476, 2.355, 21.455], [8.8, 5.772, 19.317], [7.318, 7.596, 21.935], [3.651, 2.481, 19.334], [0.948, 5.846, 21.645], [1.419, 0.614, 16.01], [7.273, 5.568, 17.802], [7.496, 7.498, 19.775], [8.77, 2.433, 19.377], [8.684, 4.104, 23.411], [3.48, 9.344, 21.449], [0.946, 2.347, 21.644], [2.358, 0.705, 19.803], [4.861, 7.55, 19.468], [2.321, 2.489, 17.776], [7.492, 4.085, 19.88], [1.313, 0.56, 18.041], [8.14, 8.438, 17.508], [9.979, 9.346, 23.041], [3.57, 5.93, 19.291], [0.628, 7.594, 23.461], [0.622, 0.599, 23.463], [4.728, 2.347, 23.04], [4.638, 6.071, 17.514], [0.627, 4.095, 23.462], [5.636, 9.4, 18.027], [3.436, 7.598, 23.404], [3.977, 9.408, 19.37], [9.978, 2.347, 23.038], [7.398, 6.999, 14.179], [8.877, 6.495, 15.364], [6.268, 0.794, 17.628], [6.202, 9.345, 21.642], [8.726, 5.849, 21.453], [3.123, 7.856, 15.384], [0.453, 8.309, 16.418], [4.786, 4.203, 19.481], [-0.116, 1.994, 18.368], [9.244, 8.221, 15.995], [9.891, 10.148, 11.926], [4.288, 6.597, 15.718], [6.247, 4.078, 18.336], [0.346, 3.614, 16.151], [8.701, 4.424, 16.011], [4.656, 0.718, 16.18], [2.249, 4.734, 11.851], [1.955, 5.883, 18.004], [3.169, 9.913, 14.944], [10.015, 2.29, 11.669], [8.35, 1.195, 13.393], [1.59, 2.406, 15.748], [7.828, 0.519, 19.494], [7.451, -0.023, 14.393], [9.868, 5.397, 17.65]]}, "run_times": ["melt and quench of 2 cells with the learned potential PET-MAD, 64 runs (164 atoms): 3,142 to 5,667 s each on 4 vCPUs (AMD EPYC).", "r²SCAN relaxation in VASP, 128 runs (164 atoms): 1,102 to 7,473 s each on 16 vCPUs (AMD EPYC, Intel Xeon).", "HSE06 single point in VASP, 4 runs (164 atoms): 1,458 to 1,995 s each on 16 vCPUs (AMD EPYC, Intel Xeon)."]}